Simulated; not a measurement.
{"formula": "IrBiAs", "space_group": "P2_1/c", "property": "band gap under pressure", "method": {"name": "r²SCAN, from cells of slightly less and more volume with the shape and atoms relaxed, at 0 K", "program": "dft", "known_error": "In our tests of r²SCAN on nine mostly stiff crystals without moments, the gap's dE/d ln V was on average 1.0 eV from the measured one and its dE/dP 7 meV per GPa, though a soft crystal's error per GPa can be many times that."}, "notes": ["The slopes leave out spin–orbit coupling, which can change them.", "The remaining notes are on the crystal's structure and ground state.", "Without spin–orbit coupling, the gap in r²SCAN of a compound of Pb, Bi or Po can be far wider than the real one, as it is in PbTe and Bi₂Te₃."], "values": {"gap_slope_with_pressure_meV_per_GPa": 14.7, "gap_slope_with_log_volume_eV": -1.91, "least_direct_gap_slope_with_log_volume_eV": -2.03, "hydrostatic_bulk_modulus_GPa": 130}, "structure": {"cell": {"a": 6.546, "b": 6.465, "c": 6.573, "beta": 113.89}, "sites": [["Ir", "4e", 0.2051, 0.0162, 0.2018], ["Bi", "4e", 0.3464, 0.6293, 0.1345], ["As", "4e", 0.1484, 0.139, 0.8288]], "relaxed_in": "r²SCAN", "starting_structure": "a calculated one from the Alexandria database"}, "ground_state": {"method": "r²SCAN", "program": "dft", "energy_above_hull_meV_per_atom": 0, "band_gap_eV": 0.19, "band_gap_with_spin_orbit_eV": 0.16, "magnetic_order": "none"}, "notes_on_the_results": {"notes": ["With 1% less and more volume (steps of 0.01 in ln V), and the shape and atoms relaxed, the pressure changes by +1.33 and −1.27 GPa, which is a bulk modulus of 130 GPa. Each 1% of volume changes a by 0.35%, b by 0.29% and c by 0.32%, and the angles too.", "The r²SCAN gap changes by +19 meV when squeezed and by −19 meV when stretched, so dE/d ln V is −1.91 eV and dE/dP is 14.7 meV per GPa.", "The least direct gap changes by +21 meV when squeezed and by −20 meV when stretched, so its dE/d ln V is −2.03 eV and its dE/dP is 15.6 meV per GPa."]}, "run_times": {"this_property": ["r²SCAN relaxation in a fixed cell, 7 runs (12 atoms, 144 k-points): from 11 s (1 step) to 25 s (5 steps) on 16 vCPUs (AMD EPYC), summing to 2.2 min.", "r²SCAN single point with band energies, 3 runs (12 atoms, 96 k-points, bands at 165 k-points): 13 to 17 s each on 16 vCPUs (AMD EPYC), summing to 45 s.", "Together these used 48 vCPU-minutes."]}}